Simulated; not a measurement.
{"formula": "LaPtAu11", "space_group": "C2/m", "property": "electric field gradients and quadrupole couplings", "method": {"name": "r²SCAN", "program": "dft", "known_error": "These runs use's own PAW data, which differ from the ground state's."}, "notes": ["The gradients are for atoms at rest. Vzz is the tensor's principal value of largest size. A coupling is the size of eQVzz/h, for the isotope's tabulated quadrupole moment Q (Stone, IAEA, INDC(NDS)-0833, 2021). A site's number counts its element's sites in the structure's order.", "Spin–orbit coupling is left out, which can move the gradients at and beside Pt and Au. In our tests it moved some heavy elements' by next to nothing, and Bi's in Bi₂Se₃ by over half.", "We haven't compared a gradient at Pt with measurement, so the known error doesn't cover it."], "caution": "Some of these results are doubtful; see the notes after them.", "structure": {"cell": {"a": 5.625, "b": 13.503, "c": 7.061, "beta": 111.8}, "sites": [["La", "2a", 0, 0, 0], ["Pt", "2c", 0, 0, 0.5], ["Au", "2d", 0, 0.5, 0.5], ["Au", "4e", 0.25, 0.25, 0], ["Au", "8j", 0.1085, 0.3928, 0.2155], ["Au", "8j", 0.1593, 0.1711, 0.3498]], "relaxed_in": "r²SCAN", "starting_structure": "a calculated one from the Alexandria database"}, "values": {"sites": {"La": {"Vzz_1e21_V_per_m2": -3.19, "asymmetry": 0.69, "isotope": "139La", "quadrupole_coupling_size_MHz": 15.9, "highest_NQR_line_MHz": 3.24}, "Pt": {"Vzz_1e21_V_per_m2": 14.7, "asymmetry": 0.61}, "Au1": {"Vzz_1e21_V_per_m2": -22.0, "asymmetry": 0.6, "Vzz_axis": "at 43° to its shortest bond (to Au)", "isotope": "197Au", "quadrupole_coupling_size_MHz": 291, "highest_NQR_line_MHz": 154}, "Au2": {"Vzz_1e21_V_per_m2": -15.4, "asymmetry": 0.83, "Vzz_axis": "at 39° to its shortest bond (to Au)", "isotope": "197Au", "quadrupole_coupling_size_MHz": 204, "highest_NQR_line_MHz": 113}, "Au3": {"Vzz_1e21_V_per_m2": -24.0, "asymmetry": 0.15, "Vzz_axis": "at 34° to its shortest bond (to Au)", "isotope": "197Au", "quadrupole_coupling_size_MHz": 318, "highest_NQR_line_MHz": 160}, "Au4": {"Vzz_1e21_V_per_m2": -15.6, "asymmetry": 0.97, "Vzz_axis": "at 27° to its shortest bond (to Pt)", "isotope": "197Au", "quadrupole_coupling_size_MHz": 207, "highest_NQR_line_MHz": 118}}}, "ground_state": {"method": "r²SCAN", "program": "dft", "energy_above_hull_meV_per_atom": 32, "magnetic_order": "none"}, "notes_on_the_results": {"notes": ["By Löwdin's projections in the DFT code, Au1's d orbitals hold 9.71 electrons, and dxy + dx²−y² − (dxz + dyz)/2 − dz² is +0.04, with z along the axis of Vzz; Au3's d orbitals hold 9.72 electrons, and dxy + dx²−y² − (dxz + dyz)/2 − dz² is +0.03, with z along the axis of Vzz; Au4's d orbitals hold 9.77 electrons, and dxy + dx²−y² − (dxz + dyz)/2 − dz² is +0.01, with z along the axis of Vzz. These counts move charge from anions to cations, so they compare only between sites with like neighbours, and to about 0.03 electron. A positive imbalance makes Vzz more positive, but uneven p orbitals, which aren't counted, often outweigh it.", "The gradient at Pt is what is left of large parts that cancel.", "The gradient at Au1, Au2, Au3 and Au4 is less sure than the known error says. Those of linear gold(I) were 11 to 38% too small, and those of square-planar gold(III) up to 1.9 mm/s off, most of all where the measured one is near zero.", "At La and Pt, a coarser mesh of k-points may change the gradient by up to a quarter, or by 0.04 × 10²¹ V/m² where it is small.", "Where the asymmetry is near 1, Vzz's sign and axis say little."]}, "run_times": {"this_property": ["r²SCAN single point with electric field gradients (13 atoms, 864 k-points): 62 s on 16 vCPUs (Intel Xeon).", "r²SCAN single point with electric field gradients on a coarser k-mesh as a check (13 atoms, 420 k-points): 3.0 min on 4 vCPUs (Intel Xeon).", "r²SCAN single point (13 atoms, 420 k-points): 34 s on 16 vCPUs (AMD EPYC).", "Together these used 37 vCPU-minutes."]}}